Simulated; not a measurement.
{"formula": "Rb2Zn(SeO4)2·6H2O", "space_group": "P2_1/c", "property": "spin–orbit splittings at the band edges", "method": {"name": "r²SCAN with spin–orbit coupling", "program": "dft", "known_error": "In our tests on 11 semiconductors with no atom heavier than tellurium, r²SCAN's split-off energies were typically 5% under the measured ones (in Carrier and Wei, arXiv:cond-mat/0403409), while its gaps are usually too narrow, and its spin splittings have had only one test against measurement (Sakano et al., arXiv:1205.3005)."}, "notes": ["The bands, and so the gap, were made self-consistent with spin–orbit coupling, with no atom moved.", "The crystal has an inversion, which with time reversal keeps every level twofold, so no band's spins are split.", "Coordinates of k are in the reciprocal axes of the conventional cell.", "The remaining notes are on the crystal's structure and ground state.", "The gap in r²SCAN is typically 20 to 30% too narrow, by our tests."], "values": {"r²SCAN_gap_without_the_coupling_eV": 4.6, "r²SCAN_gap_with_the_coupling_eV": 4.6, "valence_top_at": "zone-boundary point k = (0.5, 0, 0)", "conduction_bottom_at": "Γ", "valence_spin_splitting_meV": 0, "valence_spin_splitting_coefficient_α_eV_Å": 0, "conduction_spin_splitting_meV": 0, "conduction_spin_splitting_coefficient_α_eV_Å": 0}, "structure": {"cell": {"a": 6.368, "b": 12.566, "c": 9.297, "beta": 105.01}, "sites": [["Rb", "4e", 0.344, 0.1554, 0.6349], ["Zn", "2a", 0, 0, 0], ["H", "4e", -0.0026, 0.184, 0.8531], ["H", "4e", 0.0721, 0.5949, 0.7684], ["H", "4e", 0.0948, 0.1257, 0.2424], ["H", "4e", 0.3151, 0.0895, 0.2075], ["H", "4e", 0.334, 0.5561, 0.4029], ["H", "4e", 0.3231, 0.6385, 0.5266], ["Se", "4e", 0.2691, 0.6369, 0.0946], ["O", "4e", 0.0264, 0.1099, 0.8303], ["O", "4e", 0.0368, 0.6793, 0.1227], ["O", "4e", 0.1646, 0.112, 0.1619], ["O", "4e", 0.2268, 0.565, 0.9423], ["O", "4e", 0.2926, 0.5636, 0.4972], ["O", "4e", 0.4008, 0.5626, 0.2357], ["O", "4e", 0.4243, 0.7399, 0.0831]], "relaxed_in": "r²SCAN", "starting_structure": "a measured one from the Crystallography Open Database"}, "ground_state": {"method": "r²SCAN", "program": "dft", "energy_above_hull_meV_per_atom": 0, "magnetic_order": "none"}, "notes_on_the_results": {"notes": ["Without the coupling, neither edge is a threefold level that lies clear of the other bands, so no split-off energy is given."]}, "run_times": {"this_property": ["r²SCAN+SOC single point with band energies (62 atoms, 12 k-points, with a search for the band edges over many further k-points): 41 s on 16 vCPUs (AMD EPYC)."]}}